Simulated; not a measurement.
{"formula": "Zr2CuZn3", "space_group": "Pmm2", "property": "plasma frequency and Fermi velocity", "method": {"name": "r²SCAN", "program": "The DFT code and BoltzTraP2 26.3.1", "known_error": "In our tests on 28 metals, its plasma frequencies missed the measured ones by 13% in the median and were mostly too high, most of all in the magnets Fe and FeSn, at 1.7 and 2.6 times the measured."}, "notes": ["BoltzTraP2 interpolated the bands from 336 irreducible k-points. The sums over the Fermi surface are at 300 K, without spin–orbit coupling. The plasma frequency is Drude's, unscreened. All electrons are taken to have one mean free path λ, which isn't calculated. Correlations that make electrons heavier are left out.", "These are the figures of the magnetic order that is given, and can change much with that order."], "caution": "The crystal's structure or ground state is in some doubt; see the notes after the results.", "structure": {"cell": {"a": 3.154, "b": 4.27, "c": 7.408}, "sites": [["Zr", "1a", 0, 0, 0], ["Zr", "1b", 0, 0.5, 0.4798], ["Cu", "1c", 0.5, 0, 0.3242], ["Zn", "1c", 0.5, 0, 0.656], ["Zn", "1d", 0.5, 0.5, 0.1557], ["Zn", "1d", 0.5, 0.5, 0.8213]], "relaxed_in": "r²SCAN", "starting_structure": "a calculated one from the Alexandria database"}, "values": {"plasma_frequency_eV": 3.91, "rms_fermi_velocity_1e5_m_per_s": 3.72, "resistivity_times_mean_free_path_1e-16_ohm_m2": 12.7, "lowest_plasma_frequency_eV": 2.94, "highest_plasma_frequency_eV": 4.97, "resistivity_times_mean_free_path_along_best_axis_1e-16_ohm_m2": 7.98, "resistivity_times_mean_free_path_along_worst_axis_1e-16_ohm_m2": 23.3, "spin_polarisation_of_current_percent": -5}, "ground_state": {"method": "r²SCAN", "program": "dft", "energy_above_hull_meV_per_atom": 49, "magnetic_order": "ferromagnetic", "kind_of_order_is_decided_in_this_method": false}, "notes_on_the_results": {"notes": ["The plasma frequency is 4.97 eV along a, 3.54 along b and 2.94 along c, with a root mean square of 3.91.", "The resistivity times λ is 7.98 × 10⁻¹⁶ Ω m² along a, 14.8 along b and 23.3 along c, with a harmonic mean of 12.7.", "The mean plasma frequency is 2.69 eV for the majority spin and 2.83 eV for the minority spin, which add in squares. In these sums the two spins have 0.37 and 0.33 states per eV and atom, with root-mean-square velocities of 3.53 and 3.92 × 10⁵ m/s. With one relaxation time, the current's spin polarisation is 5%, in favour of the minority spin.", "The remaining notes are on the crystal's structure and ground state.", "The magnetic order is undecided, since the lowest states are too close to rank with confidence. DFT often gives a metal weak moments that the real one lacks, so this one's may not be real."]}, "run_times": {"this_property": ["r²SCAN single point with band energies, 3 runs (6 atoms, 864 k-points, spin-polarised): from 23 s (bands at 138 k-points) to 29 s (bands at 320 k-points) on 16 vCPUs (AMD EPYC), summing to 78 s.", "BoltzTraP2, band interpolation and Boltzmann transport, 2 runs (6 atoms): 4 s (10 bands, 138 irreducible k-points) and 4 s (12 bands, 336 irreducible k-points) on 4 vCPUs (AMD EPYC).", "Together these used 21 vCPU-minutes."]}}